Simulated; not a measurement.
{"step": "SiH2SiH2* → 2 SiH2*", "covered_by": "Si*, 14 in the cell, or 13.4 a nm²", "face": "δ-Ni₂Si(100)", "about": "Part of a network of reactions for the thermal atomic layer deposition of Ni2Si on itself. The slab was cut from the crystal at rev-vdW-DF2's lattice (a = 5.016, b = 3.715, c = 7.040 Å), and is 6.9 Å thick, with its lowest 44% of atoms held and Ni outermost. In rev-vdW-DF2 it had the lowest surface energy, by only 1 to 3%, of 57 endings of 9 low-index faces that aren't polar, each in its smallest cell, at chemical potentials midway between those of the film's equilibria with its two neighbouring solids. In rev-vdW-DF2's tests of this slab with Cl, CO and an adatom, a finer k-mesh than the energies' moved an energy of adsorption by up to 0.007 eV (0.5%), a wider cell (where the site was the same) by 0.009 eV (0.7%), and more held layers by 0.07 eV (5.0%), where the percentages are of those energies' mean size. The film is taken to be this form of the crystal, though it may grow in another, or be amorphous.", "method": "Plane-wave PAW DFT in our DFT code. rev-vdW-DF2 made the structures and vibrations, from starts that learned potentials proposed, and r²SCAN+rVV10, optB88-vdW and RPBE are single points on those structures. optB88-vdW is close kin to rev-vdW-DF2, so their agreement shows little. RPBE has no dispersion, so it binds large fragments too weakly, to the slab and to each other. A star marks what is adsorbed. Energies are electronic, with no zero-point energy unless they say so. PET-MAD ran with D3 dispersion. The slab is Ni48Si24, with its lowest 32 atoms held, in a cell of 1.05 nm² by 25 Å, with a dipole correction. Its k-mesh is 2×2 shifted for structures and 3×3 for energies, which are extrapolated from a Gaussian smearing of 0.2 eV. Each energy had a search for lower electronic states. rev-vdW-DF2's also tested for a magnet, and the other methods have spin only where it found one. In a bond or a structure the slab's atoms are marked (s) and the layer's (l), and z is from the slab's highest atom under the layer alone. Atoms count as bonded within 1.22 times the sum of their covalent radii plus 0.1 Å, and hollows of different stacking aren't told apart. Wavenumbers are with the slab held still, so by the reduced mass the stretch of a bond to one of its atoms is too low, by up to about half where that atom is much the lighter. The layer is held still too, so the stretch of a heavy atom's bond to one of its light atoms can be several times too low. The layer serves as the surface. Its atoms stay near their places in the lowest arrangement found in which all touch the slab, and none of the slab's moves by over about 1.8 Å. Each energy is taken against that layer alone. Whatever the equation names is added to the whole layer. Whether such a layer would form, or last at a process's temperature, isn't tested here. Each reactant and product is at its lowest found, in a cell of its own with the whole layer.", "the_layer_alone_in_rev-vdW-DF2": {"copies_by_their_bonds": {"Si to 2 Ni": 4, "Si to 3 Ni and 2 Si": 4, "Si to 2 Ni and 1 Si": 2, "Si to 3 Ni and 1 Si": 2, "Si to 1 Ni": 2}, "contacts_of_bonding_length_between_copies": {"Si–Si": 18}}, "search": "The learned potential PET-MAD began 18 scans and 40 guesses with the bonds half made, and refined the lowest. DFT tried 2 of its lowest paths, and a lower one may exist. Moves between sites are taken to be faster than the step.", "known_errors": ["Against 15 barriers of small molecules on Ru, Rh, Ir and NiAl, derived from measurements (three are those of functionals that match molecular beams, one of them RPBE), the mean absolute error was 0.41 eV (46% of the mean size) in rev-vdW-DF2, 0.50 (55%) in r²SCAN+rVV10, 0.35 (39%) in optB88-vdW and 0.16 (18%) in RPBE. On average rev-vdW-DF2 put the 7 from the gas 0.56 eV (77%) too low, the 5 splittings on the surface 0.29 eV (31%) too low and the 3 recombinations 0.28 eV (22%) too high. In rev-vdW-DF2, 29 differences between them of over 0.2 eV (0.87 on average) were 58% off, and 86% had the right sign. So rev-vdW-DF2 missed our pass mark (0.2 eV and 25%, with differences under 50% off and 85% right in sign). RPBE met it. Trends between faces are barely tested. No measured case had a halogen, a precursor or a large ligand, or was on Mo or a silicide.", "That check is of clean faces. Among spectators only two values were checked, water's binding among O on Ru and CO's barrier to burning among O on Rh (with 0.44 of a layer, against the measured 0.5), and the mean absolute error was 0.18 eV (20% of the mean size) in rev-vdW-DF2, 0.33 (37%) in r²SCAN+rVV10, 0.18 (21%) in optB88-vdW and 0.27 (30%) in RPBE. These are too few for a pass.", "A lower arrangement may exist. A fragment that is no step's reactant has seldom had such a start.", "Of 161 random states and tops on covered faces, a search twice as long from another seed found one lower by over 0.1 eV for 29 (18%), by 1.12 eV at most, and only a higher one for 25. It found one for 1 of the 2 that had none.", "In 14 random cases with no spin in the narrower cells, VASP's r²SCAN+rVV10 gave the saddles' heights over their two ends within 0.008 eV of this program's on average (1.0% of their mean size), and 0.04 eV at worst."], "outcome": "The top is a saddle that was converged on DFT's forces, with a negative curvature along its mode. DFT relaxations from its two sides gave the structures before and after it. Those could stop at 0.05 eV/Å, so either may be a shelf and no true minimum.", "top_above_the_reactants_eV": {"covered": {"rev-vdW-DF2": 0.93, "r²SCAN+rVV10": 1.04, "optB88-vdW": 1.0, "RPBE": 1.09, "range": "0.16 eV, 16% of their mean size (0.11 eV without RPBE)"}, "clean": {"rev-vdW-DF2": 0.53, "r²SCAN+rVV10": 0.48, "optB88-vdW": 0.58, "RPBE": 0.58}}, "top_above_the_products_eV": {"covered": {"rev-vdW-DF2": 1.04, "r²SCAN+rVV10": 1.19, "optB88-vdW": 1.04, "RPBE": 1.1, "range": "0.15 eV, 14% of their mean size (0.15 eV without RPBE)"}, "clean": {"rev-vdW-DF2": 0.47, "r²SCAN+rVV10": 0.54, "optB88-vdW": 0.39, "RPBE": 0.42}}, "reaction_energy_eV": {"covered": {"rev-vdW-DF2": -0.11, "r²SCAN+rVV10": -0.15, "optB88-vdW": -0.04, "RPBE": -0.01, "range": "0.14 eV, of values near zero (0.11 eV without RPBE)", "signs": "too near zero to tell"}, "clean": {"rev-vdW-DF2": 0.06, "r²SCAN+rVV10": -0.06, "optB88-vdW": 0.18, "RPBE": 0.16}}, "rise_of_the_top_from_the_clean_face_eV": {"rev-vdW-DF2": 1.92, "r²SCAN+rVV10": 2.13, "optB88-vdW": 1.74, "RPBE": 1.81, "range": "0.39 eV, 21% of their mean size (0.39 eV without RPBE)", "signs": "agree"}, "rates": {"about": "By transition-state theory, at kT/h over the highest in free energy of the top and the two sides, with no tunnelling, diffusion or count of equivalent paths. Where two fragments meet, a constant is per site, and is to be multiplied by both coverages. The adsorbate's atoms vibrate harmonically on a rigid slab, with imaginary modes and those under 50 cm⁻¹ raised to that, which understates the entropy of what is loosely bound. They leave out the layer's own vibrations and the entropy of its arrangements.", "°C": [200, 300, 400], "forward": {"rev-vdW-DF2_zero_point_change_to_the_top_eV": -0.03, "rev-vdW-DF2_prefactor_over_the_top_at_300_°C_per_s": "2.1e+12", "log10_rate_constant_per_s": {"rev-vdW-DF2": [2.7, 4.4, 5.6], "r²SCAN+rVV10": [1.5, 3.4, 4.7], "optB88-vdW": [1.9, 3.7, 5.0], "RPBE": [1.0, 3.0, 4.4], "range": [1.7, 1.4, 1.2], "range_without_RPBE": [1.2, 1.0, 0.9]}}, "backward": {"rev-vdW-DF2_zero_point_change_to_the_top_eV": -0.02, "rev-vdW-DF2_prefactor_over_the_top_at_300_°C_per_s": "5.7e+12", "log10_rate_constant_per_s": {"rev-vdW-DF2": [1.9, 3.8, 5.2], "r²SCAN+rVV10": [0.3, 2.5, 4.1], "optB88-vdW": [1.9, 3.8, 5.2], "RPBE": [1.2, 3.3, 4.7], "range": [1.6, 1.3, 1.1], "range_without_RPBE": [1.6, 1.3, 1.1]}}}, "in_rev-vdW-DF2": {"apart": {"SiH2SiH2*": "Si to 1 Si (×2)", "SiH2*": "Si to 3 Si"}, "along_the_path": {"before": {"eV_against_the_top_on_the_structures_mesh": -0.14, "parting_Si1–Si4_Å": 2.4, "bonded": "Si to 1 Ni and 3 Si; Si to 1 Si"}, "top": {"eV_against_the_top_on_the_structures_mesh": 0.0, "parting_Si1–Si4_Å": 2.63, "bonded": "Si to 1 Ni and 2 Si; Si to 2 Si"}, "after": {"eV_against_the_top_on_the_structures_mesh": -0.17, "parting_Si1–Si4_Å": 3.28, "bonded": "Si to 1 Ni and 2 Si; Si to 2 Si"}}, "at_the_top": {"bonds_to_the_slab_Å": {"Si1–Ni(s)": [2.29], "Si1–Si(l)": [2.53, 2.56], "Si4–Si(l)": [2.35, 2.55]}, "own_bonds_Å": {"Si1–H2": 1.49, "Si1–H3": 1.52, "Si1–Si4": 2.63, "Si4–H5": 1.5, "Si4–H6": 1.5}, "bader_charge_e": 0.15, "bader_charges_e": {"Si1": 1.39, "H2": -0.61, "H3": -0.62, "Si4": 1.22, "H5": -0.62, "H6": -0.61}, "work_function_eV": {"the_layer_alone": 4.92, "with_it": 4.59}, "wavenumbers_cm-1": "82 130 146 234 253 296 369 443 547 560 576 623 846 859 1972 2105 2120 2142", "structure_Å": "Si1 0.00 0.00 2.34; H2 0.87 0.25 3.53; H3 -0.90 -1.19 2.63; Si4 -1.85 1.59 3.34; H5 -2.94 0.74 3.89; H6 -0.92 2.04 4.42; Ni(s) 0.48 0.62 0.19; Si(l) -1.70 1.17 0.83; Si(l) 1.24 -1.58 0.81; Si(l) -2.54 3.53 2.20"}}, "doubts": ["Some of these results are doubtful; see the notes after them."], "notes_on_the_results": {"doubts": ["SiH2SiH2* moves an atom of the slab or the layer by 0.86 Å, so it doesn't simply lie on the face as that was cut.", "On a rigid slab the saddle has no imaginary mode, so its lowest one is left out of the rates."]}, "run_times": ["a search for a fragment's layers with the learned potential PET-MAD (97 atoms): 3,870 s on 16 vCPUs (AMD EPYC).", "anneals by molecular dynamics, and relaxations with a learned potential, and not DFT (86 atoms): 100 s on one shared H100.", "relaxations with a learned potential, and not DFT (86 atoms): 1 s on one shared H100.", "rev-vdW-DF2 relaxation of a slab in our DFT code, 5 runs (86 atoms): 56 to 161 s each on 16 vCPUs (AMD EPYC, Intel Xeon).", "rev-vdW-DF2 single point on a slab in our DFT code, with a search for lower electronic states, 4 runs (86 to 92 atoms): 45 to 915 s each on 16 vCPUs (AMD EPYC, Intel Xeon).", "a search for a fragment's poses with the learned potential PET-MAD (92 atoms): 312 s on 16 vCPUs (AMD EPYC).", "a search for a step's saddles with the learned potential PET-MAD (92 atoms): 1,659 s on 16 vCPUs (Intel Xeon).", "rev-vdW-DF2 search for a saddle and its ends in our DFT code, with the learned potential PET-MAD choosing the steps (92 atoms): 840 s on 16 vCPUs (Intel Xeon).", "r²SCAN+rVV10 single point on a slab in our DFT code, with a search for lower electronic states, 2 runs (86 to 92 atoms): 115 to 191 s each on 16 vCPUs (AMD EPYC).", "optB88-vdW single point on a slab in our DFT code, with a search for lower electronic states, 2 runs (86 to 92 atoms): 66 to 110 s each on 16 vCPUs (Intel Xeon).", "RPBE single point on a slab in our DFT code, with a search for lower electronic states, 2 runs (86 to 92 atoms): 41 to 58 s each on 16 vCPUs (AMD EPYC).", "rev-vdW-DF2 force constants of an adsorbate by finite differences in our DFT code (92 atoms): 877 s on 16 vCPUs (Intel Xeon)."]}